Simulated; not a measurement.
{"title": "CF₃• breaking the Si–Si back bond of (*Si)₂(*SiCl)SiCl, on Si(100)-(2×1), with one Cl on each dimer atom", "sort": "a radical's attack on a back bond", "process": "chemical etching, by neutral molecules or atoms in a vacuum, with no ions, light or solvent", "equation": "(*Si)₂(*SiCl)SiCl + CF₃(g) → (*Si)(*SiCl)SiCl(CF₃) + *Si•", "notation": "A star marks an atom that is bound to the rest of the solid, a dot a dangling bond, and (g) one molecule or atom in the gas.", "surface": "Si(100)-(2×1), with one Cl on each dimer atom.", "molecules": ["CF₃, trifluoromethyl radical"], "series": [{"series": "A radical breaks one of a surface atom's bonds (the surface: Si(100)-(2×1), with one Cl on each dimer atom; the site: 1; the bond: to *Si (a back bond); the atom's end groups: Cl; the atom's bonds to the solid: 3; the atom that the radical attacks: the reacting one)", "what_changes": "the etchant", "here": "CF₃"}, {"series": "A radical breaks one of a surface atom's bonds (the etchant: CF₃; the surface: Si(100)-(2×1), with one Cl on each dimer atom; the site: 1; the atom's end groups: Cl; the atom's bonds to the solid: 3; the atom that the radical attacks: the reacting one; the kind of bond: one to the solid)", "what_changes": "the bond", "here": "to *Si (a back bond)"}, {"series": "A radical breaks one of a surface atom's bonds (the etchant: CF₃; the atom's end groups: Cl; the atom's bonds to the solid: 3; the atom that the radical attacks: the reacting one; the kind of bond: one to the solid)", "what_changes": "the surface and its site, and where an atom has unlike bonds the one that breaks", "here": "Si(100)-(2×1), with one Cl on each dimer atom; site 1; (*Si)₂(*SiCl)SiCl; bond to *Si (a back bond)"}], "method": {"slab": "The slab was cut from the bulk crystal, with 7 atomic layers and an H-capped back. The lowest 2 layers and their H are held. For this record DFT relaxed all but the 32 held atoms of the slab's 80 (Si₅₆H₁₆Cl₈), in a periodic cell of 10.87 by 10.87 Å at 90° (1.18 nm²) that is 27.5 Å high. The cell's sides and the held atoms' places were set beforehand, with our DFT code, another plane-wave PAW code.", "dft": "Plane-wave PAW DFT in VASP 6.6.1, with a cutoff of 500 eV, a 2×2 mesh of k-points shifted from Γ by 0.5 and 0.5 of a step, Gaussian smearing of 0.01 eV and a dipole correction. Each gas is one molecule in a box, at the same cutoff. The PAW datasets are VASP's C_GW_new, Cl_h, F_GW_new, H_GW and Si, whose projectors are applied in real space on slabs. Structures were converged on r²SCAN+rVV10's own forces, to 0.03 eV/Å unless a doubt says otherwise, by our optimiser, in which a learned potential only chooses the next point. Each energy is then a single point from a fresh start, with its total moment held at a whole number. Where a closed shell on a slab had orbitals that polarise easily, or a narrow gap, a start with opposed moments was tried too, and a triplet if that won, if the gap was narrow or, in r²SCAN+rVV10, if one atom had filled and empty levels close together. A molecule with a small gap was tried at other total moments. Other methods began from r²SCAN+rVV10's moments, and on a slab kept an open shell's total. The lowest state is given, and that search can miss a lower one. The values in HSE06-D3(BJ), rev-vdW-DF2 and RPBE are such single points on r²SCAN+rVV10's structures, and not those methods' own minima or saddles. RPBE has no dispersion term, so can put a state that dispersion binds, as it does a large adsorbed molecule, far too high. Short launches in RPBE start each run, seed its spins, and print the charges of r²SCAN+rVV10's orbitals, which they then hold still. Their energies and forces, of which VASP can warn, aren't used. HSE06's exact exchange is on VASP's coarser grid (PRECFOCK = Fast), which by an estimate puts about 1% of such cases off by 0.02 to 0.05 eV, or over 10% of a small value.", "search": "Paths were searched with the potential PET-MAD (PET-MAD-S 1.6, learned from r²SCAN without spin), with D3(BJ) added. From 2 choices of reacting atoms it relaxed 80 poses with the bonds half made, tried to climb from 16 of them to saddles, and drove the bonds from 26 other starts, and found 0 paths. One of the lowest paths was then tried in DFT. Each saddle has a negative curvature in DFT, and was followed down on both sides. A lower path, or another reaction altogether, may exist. Any barrier between the gas and the path's start wasn't searched for in DFT. Beside those counts, a second search from 34 new starts, with another learned potential, offered DFT one further path. The path that is given came from it. Paths that begin after some other reaction were refused. The lowest product was also sought by a second search, from new starts. Products with no other broken bond were also sought from every side of the bond. In a further try DFT led the etchant to the bond along 5 open lines, which PET-MAD had helped to choose. On a line, one of the etchant's atoms was held near points 0.2 Å apart while the rest relaxed roughly, and was then let go. Saddles were sought freely from the humps of any line that ended as asked. Of 5 starts, 3 gave the step's new bonds with no other change, and 2 took the etchant to another atom or bond. That gave no sound path that is over 0.1 eV lower.", "clusters": "A value “on a cluster” is the slab's in HSE06-D3(BJ), plus the named method's less HSE06-D3(BJ)'s on CH15ClF3Si9, which is cut from each structure around the reacting atoms, with H on its 15 cut bonds. A gas is its own cluster. Those runs are PySCF's, all-electron and scalar-relativistic (X2C), with density fitting and no counterpoise correction. The functionals are in x2c-TZVPPall with added diffuse functions, and the VV10 and rVV10 terms are evaluated on densities that were converged without them. Whatever the cluster leaves out, such as most of a molecule's binding by dispersion, stays the hybrid's. As a test of the cut, the change from r²SCAN+rVV10 to HSE06-D3(BJ) in the barrier differs by 0.10 eV between cluster and slab, or 12% of that value. In six steps of deposition, ωB97M-V's values on a cluster lay a mean 0.07 eV (6%) from its values on the whole slab in our DFT code, mostly binding more, and 0.19 eV (25%) for one adsorption.", "zero_point_terms": "They are harmonic, from the vibrations of 12 atoms at and around the reacting bonds, with all the others held. DFT's are from central differences of 0.03 Å, which soften the turning of an X–H, so that a free H₂'s or HF's reads up to about 200i cm⁻¹. "}, "known_errors": ["For five abstractions of H from silanes and germane by H or Br atoms in the gas, whose measured activation energies are 0.03 to 0.22 eV, r²SCAN+rVV10 and HSE06-D3(BJ) gave no barrier, and CCSD(T) on r²SCAN+rVV10's paths was 67% too low, so all missed our mark. The highest step of one atom's removal didn't predict the measured activation energies of eight whole etches of Si and SiO₂, and missed our mark. Three of those, all by halogens or their atoms, had a stage for which no path to a stable product was found, and the other five were off by 0.8 eV on average (about 80%). These checks, and any counts of repeated searches, are from calculations in our DFT code, another code. The quickest 26 of 28 steps that were searched afresh in both codes had the same sort of outcome, though in one a search found only a part of the path. Their r²SCAN+rVV10 barriers and other energies differed by a mean 0.018 eV (under 2%), and by at most 0.05 eV but for two reaction energies (0.13 and 0.28 eV), whose searches probably found different products. The other 2 weren't compared.", "In a random 44 steps with a whole barrier, a harder search from another seed moved that by a mean 0.04 eV (3%), and lowered no highest saddle by over 0.05 eV, but in two it found only a barrier 0.3 or 0.5 eV (5 or 48%) higher. Of eight with a partial or stray path, it lowered one by 1.05 eV (75% of those barriers' mean). Of 11 with no barrier, it gave a saddle in one. ", "Energies are electronic ones, extrapolated to no smearing, with no zero-point, thermal or entropy terms and no spin–orbit coupling. They hold for this slab and coverage, and the slab's size wasn't varied for this case.", "A radical's barrier depends on the side from which it comes, and even a harder search can miss the best side. "], "doubts": ["Semilocal DFT spreads an unpaired electron too widely, which usually lowers a radical's barriers, and can remove them.", "Some of these results are doubtful; see the notes after them."], "reacting_bonds": {"mechanism_searched": "The radical binds to the reacting Si atom, and the bond parts. An attack on the bond's other atom is another step.", "site_and_mechanism": "directly", "bonds_to_form": ["Si49–C81"], "bonds_to_break": ["Si49–Si48"]}, "outcome": "One saddle was found on the path.", "values": [{"quantity": "barrier", "definition": "The energy of the saddle less that of the adsorbed complex. The path itself starts 0.69 eV above the latter, and no barrier between those two was calculated.", "eV": {"r²SCAN+rVV10": 0.87, "HSE06-D3(BJ)": 1.1, "rev-vdW-DF2": 0.8, "RPBE": 1.77, "ωB97M-V on a cluster": 1.06}, "agreement": "The slab's 3 methods with dispersion span 0.30 eV, or 34% of r²SCAN+rVV10's value.", "zero_point_term_to_add_eV": {"r²SCAN+rVV10": -0.01}}, {"quantity": "saddle's energy from the gas", "definition": "The energy of the saddle less that of the reactants apart. It's negative where the saddle lies below the gas's level.", "eV": {"r²SCAN+rVV10": 0.72, "HSE06-D3(BJ)": 1.0, "rev-vdW-DF2": 0.68, "RPBE": 1.84, "ωB97M-V on a cluster": 0.95}, "agreement": "The slab's 3 methods with dispersion agree on the sign, and span 0.32 eV, or 44% of r²SCAN+rVV10's value. RPBE, without dispersion, has the same sign as r²SCAN+rVV10.", "zero_point_term_to_add_eV": {"r²SCAN+rVV10": 0.01}}, {"quantity": "reverse barrier", "definition": "The energy of the saddle less that of the path's end.", "eV": {"r²SCAN+rVV10": 0.83, "HSE06-D3(BJ)": 0.88, "rev-vdW-DF2": 0.9, "RPBE": 0.9, "ωB97M-V on a cluster": 0.98}, "agreement": "The slab's 3 methods with dispersion span 0.07 eV, or 8% of r²SCAN+rVV10's value.", "zero_point_term_to_add_eV": {"r²SCAN+rVV10": -0.02}}, {"quantity": "largest rise", "definition": "Each method's own largest rise from one state to a later one, between the reactants and the products, among the states that it calculated. In r²SCAN+rVV10 it's from the adsorbed complex to the saddle.", "eV": {"r²SCAN+rVV10": 0.87, "HSE06-D3(BJ)": 1.1, "rev-vdW-DF2": 0.8, "RPBE": 1.84, "ωB97M-V on a cluster": 1.06}, "agreement": "The slab's 3 methods with dispersion span 0.30 eV, or 34% of r²SCAN+rVV10's value.", "zero_point_term_to_add_eV": {"r²SCAN+rVV10": -0.01}}, {"quantity": "adsorption energy", "definition": "The energy of the adsorbed complex less that of the reactants apart. It's negative where the gas binds, before it reacts. Only places near the reacting sites were searched.", "eV": {"r²SCAN+rVV10": -0.15, "HSE06-D3(BJ)": -0.1, "rev-vdW-DF2": -0.12, "RPBE": 0.07, "ωB97M-V on a cluster": -0.1}, "agreement": "The slab's 3 methods with dispersion agree on the sign, and span 0.05 eV, or 33% of r²SCAN+rVV10's value. RPBE, without dispersion, has the opposite sign to r²SCAN+rVV10.", "zero_point_term_to_add_eV": {"r²SCAN+rVV10": 0.02}}, {"quantity": "reaction energy"}], "rate_constants": {"about": "log₁₀ of rates in s⁻¹ over one saddle at one site, by harmonic transition-state theory. Each takes its method's energies, and r²SCAN+rVV10's quantum vibrations of the atoms that the zero-point terms cover, with those under 50 cm⁻¹ raised to that. The spread is that of the methods with dispersion. It isn't the whole error, since tunnelling, other paths, anharmonic motion and the other atoms' entropy are left out. None is given where a barrier is too low for the theory, or from a molecule that the method binds by under 3kT. They haven't been checked against measurements, and aren't rates of growth or etching.", "tables": [{"of": "From the gas over the saddle. It's for a free site and an ideal gas at 1 Torr, and holds while adsorbed molecules mostly desorb again. None is given where they would mostly fill the site.", "rates": [{"celsius": 25, "log10_per_second": {"r²SCAN+rVV10": -12.0, "HSE06-D3(BJ)": -16.7, "rev-vdW-DF2": -11.3, "RPBE": -30.9, "ωB97M-V on a cluster": -15.9}, "spread_in_decades": 5.4}, {"celsius": 250, "log10_per_second": {"r²SCAN+rVV10": -6.4, "HSE06-D3(BJ)": -9.1, "rev-vdW-DF2": -6.0, "RPBE": -17.2, "ωB97M-V on a cluster": -8.7}, "spread_in_decades": 3.1}, {"celsius": 600, "log10_per_second": {"r²SCAN+rVV10": -3.3, "HSE06-D3(BJ)": -4.9, "rev-vdW-DF2": -3.0, "RPBE": -9.7, "ωB97M-V on a cluster": -4.6}, "spread_in_decades": 1.9}]}, {"of": "From the adsorbed complex over the saddle. The molecule can desorb instead, so this doesn't rank gases by how readily they react.", "rates": [{"celsius": 25, "log10_per_second": {"r²SCAN+rVV10": -3.4, "HSE06-D3(BJ)": -7.4, "rev-vdW-DF2": -2.2, "RPBE": null, "ωB97M-V on a cluster": -6.6}, "spread_in_decades": 5.2}]}, {"of": "Backwards from the path's end over the saddle.", "rates": [{"celsius": 25, "log10_per_second": {"r²SCAN+rVV10": -1.3, "HSE06-D3(BJ)": -2.1, "rev-vdW-DF2": -2.5, "RPBE": -2.5, "ωB97M-V on a cluster": -3.9}, "spread_in_decades": 2.6}, {"celsius": 250, "log10_per_second": {"r²SCAN+rVV10": 4.6, "HSE06-D3(BJ)": 4.2, "rev-vdW-DF2": 4.0, "RPBE": 4.0, "ωB97M-V on a cluster": 3.2}, "spread_in_decades": 1.4}, {"celsius": 600, "log10_per_second": {"r²SCAN+rVV10": 7.8, "HSE06-D3(BJ)": 7.6, "rev-vdW-DF2": 7.4, "RPBE": 7.4, "ωB97M-V on a cluster": 6.9}, "spread_in_decades": 0.9}]}]}, "notes": ["A separate search over sites and conformers found no product of this equation alone that lies more than 0.05 eV below this path's."], "states": {"about": "All of these are r²SCAN+rVV10's, unless a key names another method. An atom's number is its place in the cell, and a bonded neighbour is any atom within about 1.3 times the sum of the covalent radii, which at a saddle can be a mere contact. Energies count from the surface before the step, with any arriving gas far away. An imaginary wavenumber is from DFT's curvature along a direction that the optimiser's model gave, so its size is roughly a lower limit. An atom's moment is that within its Voronoi cell. A slab's gap and edges are those of the whole thin slab at its k-points, surface states and underside included, so they aren't the material's own. Those points omit Γ, so they can overstate even the slab's gap, and serve only to compare states. Where a molecule has no bound empty level, its LUMO is a state of its box. The dipole is the whole cell's, and is positive where its positive end is on top. Bader's charges are left out where their basins were doubtful, and on a slab with covalent bonds between like atoms, where their signs can mislead. Hirshfeld's are on another scale, and are usually several times smaller. ", "in_order": [{"state": "the surface before the step", "is": "a minimum", "lengths_Å": {"Si49–Si48": 2.35}, "bonded_neighbours_Å": {"Si48": "Si36 2.35, Si56 2.35, Si49 2.35, Si33 2.37", "Si49": "Cl73 2.06, Si41 2.35, Si48 2.35, Si52 2.42"}, "hirshfeld_charges_e": {"Si48": -0.01, "Si49": 0.1}, "gap_eV": {"r²SCAN+rVV10": 1.51, "HSE06-D3(BJ)": 1.95}, "band_edges_from_the_vacuum_eV": {"r²SCAN+rVV10": {"highest_filled": -6.21, "lowest_empty": -4.71}, "HSE06-D3(BJ)": {"highest_filled": -6.55, "lowest_empty": -4.6}}, "dipole_e_Å": -0.65}, {"state": "the arriving gas", "is": "a molecule of CF₃", "bonded_neighbours_Å": {"C81": "F82 1.32, F83 1.32, F84 1.32"}, "hirshfeld_charges_e": {"C81": 0.25}, "moments_muB": {"molecule": 1.0, "C81": 0.73}, "homo_lumo_gap_eV": {"r²SCAN+rVV10": 3.85, "HSE06-D3(BJ)": 4.78}}, {"state": "the adsorbed complex", "is": "a minimum off the path, the lowest that was found with the gas whole, which may lie at another site", "energy_eV": -0.15, "lengths_Å": {"F83–Cl77": 3.23, "C81–Cl73": 3.37}, "bonded_neighbours_Å": {"Cl73": "Si49 2.06", "Cl77": "Si53 2.06", "C81": "F84 1.32, F83 1.32, F82 1.32", "F83": "C81 1.32"}, "hirshfeld_charges_e": {"Cl73": -0.09, "Cl77": -0.09, "C81": 0.25, "F83": -0.08}, "moments_muB": {"cell": 1.0, "C81": 0.73}, "gap_eV": {"r²SCAN+rVV10": 1.51, "HSE06-D3(BJ)": 1.95}, "dipole_e_Å": -0.67}, {"state": "the path's start", "is": "a minimum", "energy_eV": 0.54, "lengths_Å": {"Si49–C81": 3.25, "Si49–Si48": 2.39}}, {"state": "the saddle", "is": "a saddle", "energy_eV": 0.72, "lengths_Å": {"Si49–C81": 2.63, "Si49–Si48": 2.45}, "angles_deg": {"Si48–Si49–C81": 77}, "bonded_neighbours_Å": {"Si48": "Si56 2.35, Si36 2.36, Si33 2.41, Si49 2.45", "Si49": "Cl73 2.10, Si41 2.38, Si52 2.41, Si48 2.45", "C81": "F84 1.31, F83 1.33, F82 1.34"}, "hirshfeld_charges_e": {"Si48": 0.0, "Si49": 0.08, "C81": 0.23}, "moments_muB": {"cell": 1.0, "C81": 0.53}, "gap_eV": {"r²SCAN+rVV10": 1.02, "HSE06-D3(BJ)": 1.5}, "dipole_e_Å": -0.63}, {"state": "the path's end", "is": "a minimum", "energy_eV": -0.11, "lengths_Å": {"Si49–C81": 1.97, "Si49–Si48": 2.94}, "bonded_neighbours_Å": {"Si48": "Si36 2.33, Si56 2.35, Si33 2.37", "Si49": "C81 1.97, Cl73 2.13, Si41 2.39, Si52 2.43", "C81": "F84 1.34, F82 1.36, F83 1.36, Si49 1.97"}, "hirshfeld_charges_e": {"Si48": 0.02, "Si49": 0.12, "C81": 0.17}, "moments_muB": {"cell": 1.0, "Si48": 0.42}, "gap_eV": {"r²SCAN+rVV10": 0.46, "HSE06-D3(BJ)": 0.8}, "dipole_e_Å": -0.73}]}, "structures": {"about": "Positions in Å of the reacting groups and the atoms that hold them, with the vacuum along +z. The minima and saddles are r²SCAN+rVV10's. The slab is periodic in its plane, so two bonded atoms may be printed a cell apart.", "the path's start": "Si33 0.01 5.45 12.56; Si36 2.70 2.73 12.26; Si41 4.14 6.70 13.72; Si48 1.47 4.02 13.83; Si49 3.42 4.82 14.96; Si52 5.05 3.09 14.83; Si56 0.52 2.18 14.95; Cl73 3.56 5.12 17.01; C81 0.86 5.80 16.71; F82 1.43 6.78 15.99; F83 -0.33 5.52 16.20; F84 0.79 6.09 17.98", "the saddle": "Si33 0.02 5.45 12.53; Si36 2.72 2.73 12.25; Si41 4.14 6.69 13.75; Si48 1.46 4.00 13.80; Si49 3.39 4.85 15.06; Si52 5.00 3.08 14.84; Si56 0.50 2.18 14.94; Cl73 4.01 5.25 17.03; C81 1.33 5.89 16.34; F82 1.77 7.10 15.97; F83 0.13 5.65 15.82; F84 1.27 5.79 17.64", "the path's end": "Si33 0.00 5.44 12.48; Si36 2.73 2.71 12.21; Si41 4.16 6.72 13.79; Si48 1.43 3.98 13.67; Si49 3.59 5.03 15.38; Si52 4.94 3.06 14.93; Si56 0.51 2.21 14.92; Cl73 4.91 5.41 17.00; C81 2.07 5.68 16.45; F82 2.34 6.98 16.71; F83 0.85 5.67 15.83; F84 1.90 5.06 17.62"}, "notes_on_the_results": {"doubts": ["The path's start lies 0.69 eV above the adsorbed complex. No path up to it was converged, so a higher saddle may lie there."]}, "run_times": ["search for the step's paths with the learned potential PET-MAD and D3(BJ) (84 atoms): 3,756 s on 16 vCPUs (AMD EPYC).", "starts for a second search with the learned potential PET-MAD and D3(BJ) (84 atoms): 283 s on 8 vCPUs (AMD EPYC).", "searches for saddles and their ends with a learned potential, and not DFT (84 atoms): 57 s on one shared H100.", "single points on a second search's paths with the learned potential PET-MAD and D3(BJ) (84 atoms): 40 s on 4 vCPUs (AMD EPYC).", "search for the lowest product with the learned potential PET-MAD and D3(BJ) (84 atoms): 208 s on 16 vCPUs (AMD EPYC).", "first guesses at the step's saddles with the learned potential PET-MAD and D3(BJ) (84 atoms): 428 s on 16 vCPUs (AMD EPYC).", "relaxations with a learned potential, and not DFT (84 atoms): 39 s on one shared H100.", "checks of the proposed structures with the learned potential PET-MAD and D3(BJ) (84 atoms): 26 s on 8 vCPUs (AMD EPYC).", "search for open lines to the bond with the learned potential PET-MAD and D3(BJ) (84 atoms): 964 s on 16 vCPUs (AMD EPYC).", "search for an intact product with the learned potential PET-MAD and D3(BJ) (84 atoms): 509 s on 16 vCPUs (AMD EPYC).", "single points of a molecule or a capped cluster in HSE06-D3(BJ), ωB97M-V, r²SCAN+rVV10, in a triple-zeta basis, in PySCF, 4 runs (25 to 29 atoms): 224 to 943 s each on 16 vCPUs (AMD EPYC, Intel Xeon).", "single points of a molecule or a capped cluster in HSE06-D3(BJ), ωB97M-V, r²SCAN+rVV10, in a triple-zeta basis, in PySCF (4 atoms): 56 s on 8 vCPUs (AMD EPYC)."]}